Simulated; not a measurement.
{"defect": "a vacancy of O", "place": "6.7 Å from the electrode's outer plane at interface 1, in the monoclinic HfO₂", "stack": "monoclinic HfO₂(010) between Mo(110) electrodes", "series": ["A vacancy of O (4-fold in the interior), in a stack of monoclinic HfO₂(010) between Mo(110) electrodes, by its depth"], "model": "The clean cell has 243 atoms and an area of 107 Å², with sides of 10.6 and 10.2 Å. It repeats the electrode and the oxide with no vacuum, so it's a shorted capacitor with two interfaces, whose outer planes of metal are 21.0 Å apart. The electrode is 5 atomic planes of bcc Mo(110). It's strained by +2.5% and −1.0% in the plane, to fit the oxide, which has r²SCAN's lattice. The oxide has its exact formula, with no further oxygen for the electrode. From interface 1 to 2, its planes of 8 cations have 8, 16, 16, 16, 16, 16, 16 and 8 O atoms before, between and after them. The learned potential PET-MAD annealed its faces from 2200 K, with springs that kept the electrode whole and the layers from mixing. r²SCAN took the lowest of 3 such stacks, tried 14 local disturbances on it (none of the last round lowered it by over 0.06 eV), and relaxed its atoms and period. It is one model, and a real interface has many structures.", "method": "Plane-wave PAW DFT, with waves that fade out about a cutoff of 510 eV and end at 561, a shifted 2×2×1 k-mesh and 0.2 eV of Gaussian smearing, extrapolated to none. The meta-GGA r²SCAN and the screened hybrid HSE06 each relaxed all the atoms, and the meta-GGA LAK is a single point on r²SCAN's structures. Each functional's last run had a search for lower electronic states, and a free spin unless a note says otherwise. A hybrid gives the oxide the widest gap of these, and is the least suited to the metal. The learned potential PET-MAD relaxed 11 starts at this site. r²SCAN relaxed 1 of the resulting forms and the unrelaxed site, and then the lowest with its ions moved as for a higher and a lower charge. HSE06 began from r²SCAN's lowest, from any near rival of another charge, from the unrelaxed site, and with those moves if a level lay near the Fermi level. Before r²SCAN's lowest form was chosen, another learned potential relaxed 64 distortions of the best so far, which gave no new form to try. The lattice is the clean stack's. Every formation energy includes r²SCAN's step to a 4×4×1 mesh, which is +0.00 eV. The oxide's band edges are its bulk's in the same functional, lined up by the potential at its inner atoms. The cell is neutral, so any charge on the defect comes from the electrodes, whose Fermi level sets it. Every value is for this cell's 9.4 × 10¹³ defects per cm², with no correction to a lone defect. Inside the oxide that density favours smaller charges, lowers a positive defect's levels and raises a negative one's. No value has vibrations or temperature.", "known_errors": "Against 10 measured barriers for electrons, in stacks with stoichiometric interfaces, HSE06 was 1.34 eV off on average (42% of their size), mostly too low. That failed our check, as it did no better between like cases than predicting no change. Against 8 measured barriers for electrons, in stacks with oxidised interfaces, HSE06 was 0.80 eV off on average (25% of their size), mostly too low. That failed our check, as it did no better between like cases than predicting no change. A defect's shift of the barrier had the measured sign in 9 of 9 cases in HSE06, as a median over sites, though 7 of those medians were under 0.1 eV. No formation energy or size of a shift was checked. Where this model's barriers differ from a real gate's, a defect inside the oxide can take another charge there, and its energy differs by about its charge times that. In r²SCAN, doubling the cell's area (at one k-point) lowered the formation energies of charged defects inside the oxide by 0.07 to 0.21 eV in HfO₂ (four cases, averaging 3.5% of their mean size) and by 0.4 to 0.5 eV in SiO₂ (three, 23%). It moved two in amorphous Al₂O₃ by −0.1 and +0.7 eV, the second of which had rebuilt the small cell's glass, and two at an interface by up to 0.06 eV. A harder search, from other random starts, agreed within 0.02 eV in 22 of 23 sampled cases, and lowered one O vacancy in a glass by 1.4 eV (23%). Both used only PET-MAD. Further starts from another learned potential lowered 5 of 50 cases by over 0.1 eV, by a median of 0.4 eV (19%) and up to 4.8, and the method says whether this case had those. No search annealed, so a lower form can still be missed, above all in a glass.", "conventions": "A formation energy exchanges atoms with O₂ molecules. Edges and peaks count from the Fermi level, and the near atoms' places from the defect, with z rising through the oxide from interface 1 to 2. The barrier runs from the Fermi level to the oxide's conduction edge, and HSE06's is for its own relaxed stack. The bands' shift fades towards a far electrode because the two are shorted. A peak is one in the density of Kohn–Sham states on the oxide's atoms near the defect, between −5 and +2.8 eV, and isn't a charge transition level. An orbital of both spins that lay wholly on those atoms would count as two states. The defect's charge state counts from the clean site, and is inferred from the count of electrons, the spin and the electrode's gain of Bader electrons, where those agree. Other charge states are given if they were found within 0.7 eV in r²SCAN, or 0.35 in HSE06. The electrode's gain is a tenth to four fifths of the charge, since the oxide's polarisation offsets part of it, and its outer layer can take part. The energy of moving this site's O atom elsewhere is the vacancy's formation energy plus that of the O in its new place, in a separate cell with r²SCAN's structure, so the two don't interact. A negative scavenging energy means that the electrode's interior would take it. An O that is added at the interface often takes another's site and pushes that one along it or into the oxide, so its energy depends on this model's structure.", "the_site_in_the_clean_stack_in_r²SCAN": [{"atom": "O126", "bonds_angstrom": ["Hf 2.17", "Hf 2.18", "Hf 2.21", "Hf 2.25"], "bader_charge": -1.39}], "formation_energy_eV": {"HSE06": 6.47, "LAK": 6.69, "r²SCAN": 6.76}, "inferred_charge_state": {"HSE06": "0", "LAK": "0", "r²SCAN": "0"}, "scavenging_energies_eV": {"between the electrode's inner atoms": {"HSE06": 5.99, "LAK": 6.08, "r²SCAN": 5.99}}, "moving_its_O_to_the_nearer_interface_eV": {"HSE06": 2.06, "LAK": 2.05, "r²SCAN": 2.08}, "electron_barrier_of_the_clean_interface_eV": {"HSE06": 1.46, "LAK": 1.26, "r²SCAN": 1.12}, "agreement_of_the_functionals": {"formation_energy": "the same sign in all, with a spread of 0.29 eV, or 4% of its mean size"}, "relaxed_structure": {"HSE06": {"bonds_angstrom": {"Hf138": {"O130": 2.04, "O154": 2.05, "O142": 2.15, "O148": 2.15, "O144": 2.18, "O122": 2.21}, "Hf112": {"O128": 2.05, "O104": 2.07, "O117": 2.11, "O100": 2.14, "O122": 2.22, "O96": 2.43}, "Hf133": {"O117": 2.05, "O141": 2.06, "O144": 2.13, "O123": 2.15, "O129": 2.16, "O149": 2.26}, "Hf111": {"O119": 2.04, "O95": 2.08, "O106": 2.1, "O123": 2.12, "O96": 2.17, "O101": 2.31}}, "distances_across_the_vacancy_angstrom": {"Hf112–Hf133": {"now": 3.38, "clean": 3.41}, "Hf133–Hf111": {"now": 3.44, "clean": 3.44}, "Hf138–Hf112": {"now": 3.46, "clean": 3.47}, "Hf112–Hf111": {"now": 3.51, "clean": 3.51}, "Hf138–Hf133": {"now": 3.54, "clean": 3.55}, "Hf138–Hf111": {"now": 4.09, "clean": 4.05}}, "largest_move_of_a_host_atom_angstrom": {"within 5 Å": 0.06, "beyond": 0.02}, "near_atoms_angstrom": {"Hf112": [1.23, -1.37, -1.13], "Hf138": [1.32, 0.88, 1.49], "Hf133": [-1.38, -1.36, 1.01], "Hf111": [-1.39, 0.93, -1.56], "O117": [-0.53, -2.38, -0.54], "O144": [-0.1, -0.46, 2.46], "O123": [-2.6, 0.03, -0.08], "O122": [2.61, 0.02, -0.09], "O106": [0.42, 1.87, -2.04], "O96": [-0.2, -0.38, -2.83], "O130": [1.3, 2.64, 0.47], "O119": [-1.37, 2.65, -0.47], "O128": [2.13, -2.39, 0.4], "O154": [0.45, 1.93, 3.03], "O100": [2.44, -0.45, -2.64], "O143": [-2.23, 1.94, 2.12], "O148": [2.55, -0.5, 2.61], "O149": [-2.75, -0.49, 2.58], "O101": [-2.87, -0.53, -2.6], "O129": [-3.16, -2.4, 0.38], "O141": [-1.35, -3.12, 2.08], "O104": [1.32, -3.15, -2.18], "O142": [3.1, 1.91, 2.11], "O95": [-2.49, 1.91, -3.03]}}, "r²SCAN": {"bonds_angstrom": {"Hf138": {"O130": 2.04, "O154": 2.05, "O148": 2.16, "O142": 2.16, "O144": 2.18, "O122": 2.2}, "Hf112": {"O128": 2.05, "O104": 2.07, "O117": 2.11, "O100": 2.13, "O122": 2.22, "O96": 2.4}, "Hf133": {"O117": 2.05, "O141": 2.06, "O144": 2.12, "O123": 2.15, "O129": 2.16, "O149": 2.25}, "Hf111": {"O119": 2.03, "O95": 2.07, "O106": 2.11, "O123": 2.11, "O96": 2.18, "O101": 2.31}}, "distances_across_the_vacancy_angstrom": {"Hf112–Hf133": {"now": 3.37, "clean": 3.41}, "Hf133–Hf111": {"now": 3.43, "clean": 3.43}, "Hf138–Hf112": {"now": 3.45, "clean": 3.46}, "Hf112–Hf111": {"now": 3.5, "clean": 3.51}, "Hf138–Hf133": {"now": 3.53, "clean": 3.54}, "Hf138–Hf111": {"now": 4.07, "clean": 4.04}}, "largest_move_of_a_host_atom_angstrom": {"within 5 Å": 0.06, "beyond": 0.02}}}, "electrons": {"HSE06": {"oxide_edges_nearest_the_defect_in_the_clean_stack_eV": {"valence": -4.21, "conduction": 1.47}, "those_edges_as_the_layer_of_defects_shifts_them_eV": {"valence": -4.22, "conduction": 1.46}, "peaks_that_it_adds_in_that_gap": [{"eV": -1.19, "state": "filled", "states_on_the_near_atoms": 1.7, "mostly_on": ["Hf112", "Hf138", "Hf133", "Hf111"]}], "bader_electrons_gained_by_the_electrode": 0.0, "bader_charges": {"Hf138": 2.55, "Hf112": 2.11, "Hf133": 2.51, "Hf111": 2.61}, "their_changes_from_the_clean_stack": {"Hf138": -0.22, "Hf112": -0.65, "Hf133": -0.27, "Hf111": -0.16}, "spin_on_the_near_atoms_muB": 0.0, "shift_of_the_oxide's_bands_eV_by_distance_from_that_interface": {"4 Å": -0.01, "8 Å": -0.01, "11 Å": -0.01, "14 Å": -0.01, "17 Å": 0.0}}, "LAK": {"oxide_edges_nearest_the_defect_in_the_clean_stack_eV": {"valence": -3.54, "conduction": 1.27}, "those_edges_as_the_layer_of_defects_shifts_them_eV": {"valence": -3.54, "conduction": 1.27}, "peaks_that_it_adds_in_that_gap": [{"eV": -0.98, "state": "filled", "states_on_the_near_atoms": 1.7, "mostly_on": ["Hf112", "Hf138", "Hf133", "Hf111"]}], "bader_electrons_gained_by_the_electrode": 0.01, "bader_charges": {"Hf138": 2.56, "Hf112": 2.08, "Hf133": 2.51, "Hf111": 2.62}, "their_changes_from_the_clean_stack": {"Hf138": -0.22, "Hf112": -0.69, "Hf133": -0.27, "Hf111": -0.15}, "spin_on_the_near_atoms_muB": 0.0, "shift_of_the_oxide's_bands_eV_by_distance_from_that_interface": {"4 Å": 0.0, "8 Å": 0.0, "11 Å": 0.0, "14 Å": 0.0, "17 Å": 0.0}}, "r²SCAN": {"oxide_edges_nearest_the_defect_in_the_clean_stack_eV": {"valence": -3.46, "conduction": 1.12}, "those_edges_as_the_layer_of_defects_shifts_them_eV": {"valence": -3.46, "conduction": 1.12}, "peaks_that_it_adds_in_that_gap": [{"eV": -0.87, "state": "filled", "states_on_the_near_atoms": 1.7, "mostly_on": ["Hf112", "Hf138", "Hf133", "Hf111"]}], "bader_electrons_gained_by_the_electrode": 0.01, "bader_charges": {"Hf138": 2.49, "Hf112": 2.12, "Hf133": 2.44, "Hf111": 2.56}, "their_changes_from_the_clean_stack": {"Hf138": -0.24, "Hf112": -0.6, "Hf133": -0.29, "Hf111": -0.16}, "spin_on_the_near_atoms_muB": 0.0, "shift_of_the_oxide's_bands_eV_by_distance_from_that_interface": {"4 Å": 0.0, "8 Å": 0.0, "11 Å": 0.0, "14 Å": 0.0, "17 Å": 0.0}}}, "run_times": ["search of the defect's forms with the learned potential PET-MAD, 3 runs (242 to 244 atoms): 143 to 346 s each on 16 vCPUs (AMD EPYC, Intel Xeon).", "relaxation with r²SCAN, 16 runs (243 to 244 atoms): 127 to 1,150 s each on 16 vCPUs (AMD EPYC, Intel Xeon).", "single point with r²SCAN, 8 runs (242 to 244 atoms): 264 to 5,667 s each on 32 vCPUs (AMD EPYC, AMD EPYC 9755, Intel Xeon).", "relaxation with r²SCAN, 4 runs (242 atoms): 802 to 1,579 s each on 32 vCPUs (AMD EPYC 9755, Intel Xeon).", "relaxations with a learned potential, and not DFT, 3 runs (242 to 244 atoms): 8 to 29 s each on one shared H100.", "single point with HSE06, 3 runs (243 to 244 atoms): 216 to 272 s each on one H200.", "relaxation with HSE06, 2 runs (242 to 243 atoms): 44 to 79 s each on one H100.", "relaxation with HSE06, 3 runs (242 atoms): 1,392 to 6,988 s each on 60 vCPUs (Intel Xeon).", "run in the DFT code that needed a larger machine (242 atoms): 2,603 s on 60 vCPUs (Intel Xeon).", "single point with HSE06, 2 runs (242 to 244 atoms): 227 to 267 s each on one H100.", "single point with LAK, 4 runs (242 to 244 atoms): 887 to 2,137 s each on 32 vCPUs (AMD EPYC, AMD EPYC 9755).", "survey of an interstitial's places with the learned potential PET-MAD, 2 runs (244 atoms): 65 to 166 s each on 16 vCPUs (AMD EPYC, Intel Xeon).", "single point with PBEsol, 3 runs (243 to 244 atoms): 430 to 712 s each on 32 vCPUs (AMD EPYC)."]}